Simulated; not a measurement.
{"material": "Nb(110) on N-ended Ta₂N(−12−11) (ε-Fe₂N structure)", "family": "metal films on conducting carbides and nitrides", "design": {"metal": "Nb(110)", "substrate": "Ta2N(-12-11):N"}, "interface": "Nb(110) on N-ended Ta₂N(−12−11) (ε-Fe₂N structure)", "metal_structure": "bcc", "model": "A clean film on a clean face, at 0 K. It is strained to a common cell with at least six of its atoms to a layer, and never to a smaller one or a multiple of that, even where the two lattices match, so it usually meets the face at many different sites. The work of adhesion is the work to part them, or twice the metal's surface energy if that is less. The contact angle follows from it by the Young–Dupré equation.", "method": "r²SCAN+rVV10 with PAW at 450 eV, in the DFT code. The learned potential PET-MAD searched for the face's reconstruction and the film's placing, and DFT relaxed the lowest that it found, with the ceramic's lower half held and the film's outer layers rigid. There is no dipole correction. Each material's crystal and surface energy, and an insulator's band edges, were calculated once beforehand, and aren't among this design's timed runs.", "check_against_measurements": {"summary": "The work of adhesion was compared with published wetting, mostly read at second hand (Samsonov 1980, Xiao 1996, Nicholas 1998, Frage 2002, and others). Nearly all is of liquid drops, whose works were divided by 0.78, the median ratio of the liquids' measured tensions to the calculated surface energies. Only six pairs on these crystals were scored, too few for a verdict. Changes between Ag, Cu, Co and Ni on TiN were 0.89 J/m² off, against 1.68 for predicting none. The one change of substrate was 2.7 J/m² off, against a single doubtful angle for Co on ZrN, so the least change is supported only for a change of metal. On TiN and TiC, Ag, Cu, Co and Sn came out 0.5 to 1.2 J/m² too high. Pairs that reacted in the laboratory or were disputed were left out, though some are allowed here, such as Co on TiC. The angle was not scored, and the height is unchecked. Those six are all on the rock salt structure. Two that were found later, Cu on Mo₂C and Ag on Ti₂SnC, were missed by 0.1 and 0.2 J/m². The second was calculated to wet fully, so its value is just twice silver's surface energy. The other structures are unchecked, as are films of Sb, Bi and compounds.", "properties": {"work of adhesion": {"bar": "missed, with an error in a change of 1.30 J/m² where at most 0.45 was allowed, on 4 independent changes where 8 were needed", "least_change_taken_as_resolved": "1.5 J/m²"}}}, "warnings": ["This face's ending names its highest atoms, or an ionic crystal's highest cation, which needn't make up its whole outer plane."], "work_of_adhesion_J_per_m2": 4.28, "work_to_part_J_per_m2": 4.28, "work_to_part_before_sides_relax_J_per_m2": 5.36, "work_to_part_by_PET_MAD_J_per_m2": 3.9, "given_back_as_sides_relax_J_per_m2": {"film": 0.65, "ceramic": 0.43}, "contact_angle_degrees": 43, "metal_surface_energy_J_per_m2": 2.48, "ceramic_surface_energy_mean_of_both_faces_J_per_m2": 2.78, "first_layer_above_highest_ceramic_atom_angstrom": 1.25, "first_layer_to_nearest_ceramic_atom": {"Nb–Ta": {"least_angstrom": 2.71, "mean_angstrom": 2.85, "film_atoms": 13, "film_atoms_near_the_least": 13, "near_means_within_angstrom": 0.35}, "Nb–N": {"least_angstrom": 2.13, "mean_angstrom": 2.56, "film_atoms": 13, "film_atoms_near_the_least": 10, "near_means_within_angstrom": 0.35}}, "in_the_top_angstrom_of_a_cell_of_the_bare_face": "3 N and 2 Ta", "area_angstrom2": 102.1, "film_principal_strains": [0.0608, -0.0358], "angle_as_laid_between_film_shortest_in_plane_bond_and_face_shortest_repeat_degrees": 23.1, "k_mesh": [4, 2, 1], "crystals": ["Ta₂N is indexed in P-31m, with a = 5.279 Å, c = 4.921 Å, as DFT relaxed it. It started from the Materials Project's entry mp-1079438, which PET-MAD relaxed first."], "structure_relaxed_by_PET_MAD": {"cell_angstrom": [[7.217, 0.0, 0.0], [2.849, 14.149, 0.0], [0.0, 0.0, 27.699]], "elements": ["Ta", "Ta", "Ta", "Ta", "Ta", "Ta", "N", "N", "N", "N", "Ta", "Ta", "Ta", "Ta", "Ta", "Ta", "N", "N", "Ta", "Ta", "Ta", "Ta", "Ta", "Ta", "N", "N", "N", "N", "Ta", "Ta", "Ta", "Ta", "Ta", "Ta", "N", "N", "Ta", "Ta", "Ta", "Ta", "Ta", "Ta", "N", "N", "N", "N", "Ta", "Ta", "Ta", "Ta", "Ta", "Ta", "N", "N", "Ta", "Ta", "Ta", "Ta", "Ta", "Ta", "N", "N", "N", "N", "Ta", "Ta", "Ta", "Ta", "Ta", "Ta", "N", "N", "Nb", "Nb", "Nb", "Nb", "Nb", "Nb", "Nb", "Nb", "Nb", "Nb", "Nb", "Nb", "Nb", "Nb", "Nb", "Nb", "Nb", "Nb", "Nb", "Nb", "Nb", "Nb", "Nb", "Nb", "Nb", "Nb", "Nb", "Nb", "Nb", "Nb", "Nb", "Nb", "Nb", "Nb", "Nb", "Nb", "Nb", "Nb", "Nb", "Nb", "Nb", "Nb", "Nb", "Nb", "Nb", "Nb", "Nb", "Nb", "Nb", "Nb", "Nb", "Nb"], "positions_angstrom": [[1.958, 1.602, 5.676], [3.382, 8.676, 5.676], [7.266, 3.865, 5.649], [8.69, 10.94, 5.649], [5.224, 6.359, 5.649], [6.648, 13.434, 5.649], [7.007, 1.796, 5.5], [8.431, 8.871, 5.5], [3.145, 6.513, 5.501], [4.569, 13.588, 5.501], [2.906, 4.387, 5.88], [4.33, 11.462, 5.88], [4.875, 1.981, 5.88], [6.3, 9.056, 5.88], [8.278, 6.776, 5.95], [9.702, 13.851, 5.95], [6.759, 5.533, 6.813], [8.183, 12.608, 6.813], [5.252, 4.3, 7.81], [6.677, 11.374, 7.81], [7.16, 1.908, 7.843], [8.584, 8.983, 7.843], [3.284, 6.642, 7.844], [4.708, 13.716, 7.844], [3.113, 4.486, 7.971], [4.538, 11.561, 7.971], [5.013, 2.166, 7.97], [6.437, 9.24, 7.97], [4.836, 0.018, 8.198], [6.26, 7.093, 8.198], [0.973, 4.736, 8.197], [2.398, 11.811, 8.197], [2.894, 2.368, 8.208], [4.318, 9.442, 8.208], [1.424, 1.166, 9.18], [2.849, 8.241, 9.18], [8.587, 7.026, 10.157], [9.99, 14.102, 10.171], [3.248, 4.678, 10.177], [4.789, 11.764, 10.164], [5.18, 2.295, 10.145], [6.676, 9.392, 10.159], [5.01, 0.176, 10.39], [6.487, 7.254, 10.398], [1.125, 4.891, 10.356], [2.635, 11.972, 10.364], [0.892, 2.752, 10.525], [2.442, 9.848, 10.498], [2.88, 0.414, 10.521], [4.361, 7.437, 10.505], [6.218, 5.106, 10.532], [7.701, 12.195, 10.564], [4.692, 3.861, 11.488], [6.257, 10.983, 11.575], [3.102, 2.792, 12.522], [4.81, 9.711, 12.495], [5.074, 0.245, 12.596], [6.759, 7.496, 12.651], [1.145, 5.027, 12.556], [2.872, 12.084, 12.543], [0.976, 2.883, 12.731], [2.707, 9.905, 12.683], [2.974, 0.619, 12.677], [4.624, 7.61, 12.714], [4.559, 5.468, 12.857], [5.672, 12.615, 12.888], [6.102, 2.947, 12.797], [7.848, 10.191, 12.79], [0.876, 0.753, 12.882], [2.538, 7.752, 12.716], [8.374, 6.703, 13.874], [9.452, 13.596, 13.845], [13.134, 0.902, 15.257], [10.528, 1.619, 15.018], [8.036, 3.034, 15.01], [12.341, 3.996, 15.205], [9.75, 5.362, 15.011], [6.92, 6.16, 15.272], [11.753, 7.484, 14.995], [8.886, 8.414, 15.216], [13.67, 9.665, 15.157], [11.185, 10.647, 15.093], [8.751, 11.912, 15.112], [13.564, 12.717, 15.506], [8.288, -0.444, 15.331], [5.808, -0.792, 17.588], [10.486, 0.34, 17.592], [7.952, 1.413, 17.542], [12.588, 2.507, 17.563], [10.009, 3.533, 17.455], [7.462, 4.629, 17.513], [12.015, 5.71, 17.497], [9.461, 6.826, 17.515], [14.094, 7.897, 17.536], [11.522, 8.99, 17.492], [9.02, 10.094, 17.554], [13.695, 11.124, 17.634], [11.149, 12.221, 17.577], [12.751, 0.832, 19.869], [10.195, 1.921, 19.869], [7.638, 3.009, 19.869], [12.298, 4.098, 19.869], [9.742, 5.186, 19.869], [7.186, 6.274, 19.869], [11.846, 7.363, 19.869], [9.289, 8.451, 19.869], [13.949, 9.54, 19.869], [11.393, 10.628, 19.869], [8.836, 11.716, 19.869], [13.496, 12.805, 19.869], [8.091, -0.256, 19.869], [5.761, -0.8, 22.199], [10.421, 0.288, 22.199], [7.865, 1.376, 22.199], [12.525, 2.465, 22.199], [9.968, 3.553, 22.199], [7.412, 4.642, 22.199], [12.072, 5.73, 22.199], [9.516, 6.818, 22.199], [14.176, 7.907, 22.199], [11.619, 8.995, 22.199], [9.063, 10.084, 22.199], [13.723, 11.172, 22.199], [11.166, 12.261, 22.199]]}, "structure_relaxed_by_DFT": {"cell_angstrom": [[7.217, 0.0, 0.0], [2.849, 14.149, 0.0], [0.0, 0.0, 27.699]], "elements": ["Ta", "Ta", "Ta", "Ta", "Ta", "Ta", "N", "N", "N", "N", "Ta", "Ta", "Ta", "Ta", "Ta", "Ta", "N", "N", "Ta", "Ta", "Ta", "Ta", "Ta", "Ta", "N", "N", "N", "N", "Ta", "Ta", "Ta", "Ta", "Ta", "Ta", "N", "N", "Ta", "Ta", "Ta", "Ta", "Ta", "Ta", "N", "N", "N", "N", "Ta", "Ta", "Ta", "Ta", "Ta", "Ta", "N", "N", "Ta", "Ta", "Ta", "Ta", "Ta", "Ta", "N", "N", "N", "N", "Ta", "Ta", "Ta", "Ta", "Ta", "Ta", "N", "N", "Nb", "Nb", "Nb", "Nb", "Nb", "Nb", "Nb", "Nb", "Nb", "Nb", "Nb", "Nb", "Nb", "Nb", "Nb", "Nb", "Nb", "Nb", "Nb", "Nb", "Nb", "Nb", "Nb", "Nb", "Nb", "Nb", "Nb", "Nb", "Nb", "Nb", "Nb", "Nb", "Nb", "Nb", "Nb", "Nb", "Nb", "Nb", "Nb", "Nb", "Nb", "Nb", "Nb", "Nb", "Nb", "Nb", "Nb", "Nb", "Nb", "Nb", "Nb", "Nb"], "positions_angstrom": [[1.958, 1.602, 5.676], [3.382, 8.676, 5.676], [7.266, 3.865, 5.649], [8.69, 10.94, 5.649], [5.224, 6.359, 5.649], [6.648, 13.434, 5.649], [7.007, 1.796, 5.5], [8.431, 8.871, 5.5], [3.145, 6.513, 5.501], [4.569, 13.588, 5.501], [2.906, 4.387, 5.88], [4.33, 11.462, 5.88], [4.875, 1.981, 5.88], [6.3, 9.056, 5.88], [8.278, 6.776, 5.95], [9.702, 13.851, 5.95], [6.759, 5.533, 6.813], [8.183, 12.608, 6.813], [5.252, 4.3, 7.81], [6.677, 11.374, 7.81], [7.16, 1.908, 7.843], [8.584, 8.983, 7.843], [3.284, 6.642, 7.844], [4.708, 13.716, 7.844], [3.113, 4.486, 7.971], [4.538, 11.561, 7.971], [5.013, 2.166, 7.97], [6.437, 9.24, 7.97], [4.836, 0.018, 8.198], [6.26, 7.093, 8.198], [0.973, 4.736, 8.197], [2.398, 11.811, 8.197], [2.894, 2.368, 8.208], [4.318, 9.442, 8.208], [1.424, 1.166, 9.18], [2.849, 8.241, 9.18], [8.595, 7.034, 10.148], [9.998, 14.104, 10.16], [3.304, 4.681, 10.139], [4.776, 11.774, 10.147], [5.216, 2.316, 10.148], [6.71, 9.403, 10.14], [5.019, 0.181, 10.358], [6.485, 7.258, 10.379], [1.165, 4.9, 10.336], [2.613, 11.976, 10.345], [0.928, 2.766, 10.503], [2.433, 9.849, 10.495], [2.879, 0.414, 10.518], [4.354, 7.457, 10.494], [6.245, 5.127, 10.524], [7.685, 12.197, 10.55], [4.736, 3.889, 11.478], [6.249, 10.991, 11.562], [3.189, 2.752, 12.49], [4.8, 9.703, 12.404], [5.107, 0.27, 12.518], [6.716, 7.456, 12.561], [1.305, 5.032, 12.47], [2.831, 12.115, 12.486], [1.092, 2.913, 12.689], [2.702, 9.957, 12.667], [2.99, 0.612, 12.683], [4.576, 7.617, 12.664], [4.409, 5.49, 12.81], [5.642, 12.645, 12.86], [6.196, 3.068, 12.796], [7.803, 10.158, 12.807], [0.847, 0.78, 12.802], [2.469, 7.821, 12.758], [8.251, 6.639, 13.832], [9.387, 13.604, 13.794], [13.098, 0.92, 15.203], [10.418, 1.283, 14.91], [8.15, 3.049, 14.942], [11.946, 3.692, 15.13], [9.719, 5.478, 15.009], [6.716, 5.704, 14.985], [11.708, 7.43, 14.947], [8.504, 8.241, 15.216], [13.409, 9.701, 15.074], [10.773, 10.441, 14.884], [8.573, 11.898, 15.039], [13.363, 12.466, 15.516], [8.176, -0.59, 15.235], [5.659, -0.88, 17.493], [10.339, 0.184, 17.552], [7.832, 1.281, 17.443], [12.448, 2.369, 17.53], [9.883, 3.423, 17.386], [7.294, 4.51, 17.416], [11.886, 5.606, 17.43], [9.31, 6.692, 17.491], [13.909, 7.741, 17.412], [11.344, 8.855, 17.4], [8.855, 9.976, 17.474], [13.544, 10.981, 17.625], [11.0, 12.065, 17.488], [12.604, 0.702, 19.76], [10.048, 1.79, 19.76], [7.491, 2.878, 19.76], [12.151, 3.967, 19.76], [9.595, 5.055, 19.76], [7.038, 6.144, 19.76], [11.698, 7.232, 19.76], [9.142, 8.32, 19.76], [13.802, 9.409, 19.76], [11.246, 10.497, 19.76], [8.689, 11.586, 19.76], [13.349, 12.674, 19.76], [7.944, -0.387, 19.76], [5.614, -0.931, 22.09], [10.274, 0.157, 22.09], [7.718, 1.246, 22.09], [12.378, 2.334, 22.09], [9.821, 3.423, 22.09], [7.265, 4.511, 22.09], [11.925, 5.599, 22.09], [9.368, 6.688, 22.09], [14.029, 7.776, 22.09], [11.472, 8.865, 22.09], [8.916, 9.953, 22.09], [13.576, 11.042, 22.09], [11.019, 12.13, 22.09]]}, "run_times": ["search of a film's placings with PET-MAD (124 atoms): 137 s on 16 vCPUs (AMD EPYC).", "r²SCAN+rVV10 relaxation of a slab, 5 runs (52 to 124 atoms): 36 to 767 s each on 16 vCPUs (AMD EPYC, Intel Xeon)."]}